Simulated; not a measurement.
{"formula": "PaOI", "space_group": "R-3m", "property": "magnetic ground state among collinear orders", "method": {"name": "r²SCAN+rVV10", "program": "dft", "known_error": "On compounds of Ce, Yb and the actinides in our tests, it told rightly whether a magnet has a net moment or is an antiferromagnet in 29 of 41, and gave moments to 30 of 43 that have no magnetic order. Its competing phases and elements may have used any of our builds. Put on one zero, their energies agreed within 0.13 meV per atom in nine of ten, but about one magnetic run in fifty ended in another state."}, "notes": ["The moments are spins alone, and a site's is that within a sphere whose radius is about 0.4 of its atom's shortest bond.", "The values with spin–orbit coupling rest on a further run, with no atom moved and the spins started along c. All the others leave it out.", "Few compounds of Pa have been made, so a missing competing phase is likelier than usual.", "A partly filled 5f shell has several states in r²SCAN, and a calculation can end in one that is up to 0.1 eV per atom above the lowest, with another gap and another ranking of the magnetic orders.", "The moments on protactinium are the spins alone, without the orbital moment, which opposes the spin and is usually as large or larger. The real moments on protactinium, and their order, may be quite different, or they may vanish.", "r²SCAN puts the filled 5f levels of protactinium too high and the empty ones too low, so the real gap may be much wider than r²SCAN's, as it was by 1.5 to 2 eV in our tests of three dioxides."], "caution": "Some of these results are doubtful; see the notes after them.", "structure": {"cell": {"a": 3.97, "c": 32.462}, "sites": [["Pa", "6c", 0, 0, 0.2082], ["O", "6c", 0, 0, 0.1348], ["I", "6c", 0, 0, 0.3871]], "relaxed_in": "r²SCAN+rVV10", "starting_structure": "a calculated one from the Alexandria database"}, "values": {"magnetic_order": "antiferromagnetic", "kind_of_order_is_decided_in_this_method": true, "net_moment_μB_per_formula_unit": 0.0, "site_moments_μB": {"Pa": [0.82, -0.82, 0.71, -0.71]}, "with_spin_orbit": {"sizes_of_spin_moments_μB": {"Pa": {"from": 0.61, "to": 0.73}}}, "without_it_on_the_same_k_points": {"sizes_of_spin_moments_μB": {"Pa": {"from": 0.71, "to": 0.82}}}}, "ground_state": {"method": "r²SCAN+rVV10", "program": "dft", "energy_above_hull_meV_per_atom": 16}, "notes_on_the_results": {"notes": ["By their coarse meshes of k-points, the list's energies can be several meV off.", "Spins are opposed in 1/6 of the Pa–Pa pairs at 3.54 Å and in 1/3 at 3.97 Å.", "This is the lowest state found from ten collinear starts. The list's distances and energies, per Pa, are from rougher runs with fewer k-points, on the structure relaxed from parallel spins. With the two compared states relaxed and with the full k-points, this state lies 3.8 meV per Pa below parallel spins. The order that is lowest in the list ends 3.6 meV per Pa above this one. The list leaves out further states, from +64 up.", "In its magnetic order, a distortion strains the crystal by up to 0.3% and shifts atoms by up to 0.07 Å, which is averaged out in the structure that is given. Before that averaging, half of Pa has 4 O (1 at 2.30, 2 at 2.35 and 1 at 2.43 Å) and half has 4 O (2 at 2.28, 1 at 2.33 and 1 at 2.34 Å).", "The ground state's band edges weren't searched for again with spin–orbit coupling, so its gap with that may be too wide."]}}